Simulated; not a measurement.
{"formula": "Rb2AgAsS4", "space_group": "P-1", "property": "orbital make-up of the electronic states", "method": {"name": "r²SCAN+rVV10, with Löwdin's projections of the states", "program": "our DFT code", "known_error": "In our tests on 61 crystals, our DFT code and VASP agreed within 0.05 eV on a centre and 1 point on a share nine times in ten, but another choice of orbitals often changes a share by 10 to 60% of itself, and typically moves a centre by 0.1 eV, or by 0.3 for an early metal's d and 0.7 for a metal's p."}, "notes": ["Our DFT code projects the states on free atoms' orbitals, made orthogonal by Löwdin's method, and our own script averages over energy, so counts and shares are approximate.", "A shell's centre is the mean energy of the middle 80% of its filled states, over all its element's atoms, and its marks are the means around their 10% and 90% points. Its count includes its share of the bonds, so a formally empty shell has one too.", "Energies are from the valence-band top, and states are counted down to −12 eV, or −17 for Rb 4p, As 4s, As 4p and S 3p. A shell may have gaps between its marks, so its centre is a mean and needn't be a level. Weight in a distant band can pull a mark far out, and the centre too.", "The shares of the highest filled and the lowest empty state are means over any states that are degenerate with them. Those within 0.3 eV can differ, since a flatter band nearby can outweigh that state.", "The rest of the states lies in shells that aren't named, such as most elements' outer s, or in no orbital, as between the atoms. Most metals' empty p shells aren't projected on, so their neighbours' counts and shares take in part of that weight.", "These states are calculated without spin–orbit coupling, which would split Rb 4p.", "The remaining notes are on the crystal's structure and ground state.", "r²SCAN+rVV10 puts Cu's and Ag's filled d levels too high, so such a compound's gap is typically 0.6 to 1.1 eV too narrow, and can close."], "values": {"filled_shells": {"Rb 4p": {"electrons_per_atom": 6.0, "centre_eV": -10.32, "lower_mark_eV": -10.5, "upper_mark_eV": -10.2}, "Ag 4d": {"electrons_per_atom": 9.8, "centre_eV": -2.83, "lower_mark_eV": -3.9, "upper_mark_eV": -0.9}, "As 4s": {"electrons_per_atom": 1.4, "centre_eV": -12.88, "lower_mark_eV": -15.3, "upper_mark_eV": -8.3}, "As 4p": {"electrons_per_atom": 2.7, "centre_eV": null, "lower_mark_eV": null, "upper_mark_eV": -3.5}, "S 3p": {"electrons_per_atom": 4.8, "centre_eV": -2.05, "lower_mark_eV": -5.3, "upper_mark_eV": -0.4}}, "shares_within_0.3_eV_of_the_valence_band_top_percent": {"S 3p": 77, "Ag 4d": 19, "the rest": 3}, "shares_within_0.3_eV_of_the_conduction_band_bottom_percent": {"S 3p": 57, "As 4s": 24, "As 4p": 1, "Ag 4d": 1, "the rest": 16}, "shares_of_the_highest_filled_state_percent": {"S 3p": 80, "Ag 4d": 17, "the rest": 2}, "shares_of_the_lowest_empty_state_percent": {"S 3p": 52, "As 4s": 21, "Ag 4d": 1, "As 4p": 1, "the rest": 25}}, "structure": {"cell": {"a": 6.708, "b": 6.953, "c": 10.945, "alpha": 94.98, "beta": 108.74, "gamma": 111.09}, "sites": [["Rb", "2i", 0.0578, 0.0174, 0.306], ["Rb", "2i", 0.3472, 0.7324, 0.1023], ["Ag", "2i", 0.3017, 0.5985, 0.4159], ["As", "2i", 0.3629, 0.6442, 0.7357], ["S", "2i", 0.055, 0.5637, 0.785], ["S", "2i", 0.3295, 0.224, 0.086], ["S", "2i", 0.3311, 0.3549, 0.6188], ["S", "2i", 0.3759, 0.877, 0.614]], "relaxed_in": "r²SCAN+rVV10", "starting_structure": "a calculated one from the Open Quantum Materials Database"}, "ground_state": {"method": "r²SCAN+rVV10", "program": "our DFT code", "energy_above_hull_meV_per_atom": 0, "magnetic_order": "none"}, "notes_on_the_results": {"notes": ["Part of As 4p lies far down, among the s bands, which pull its lower mark down to −12.6 eV, and can pull its centre too, which comes out at −6.85 eV, so neither is given as a value.", "The highest energy at which Rb 4p holds most of the states is −10.13 eV, and the next band begins 1.35 eV above that."]}, "run_times": {"this_property": ["Our DFT code, r²SCAN+rVV10 single point with density of states (16 atoms, 48 k-points, 486-point k-mesh for the density of states): 70 s on 16 vCPUs (AMD EPYC)."]}}